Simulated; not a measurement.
{"material": "amorphous SiO₂/largely crystalline HfO₂ with an oxide layer of 75% V and 25% Ti", "family": "dipole layers between amorphous silica and largely crystalline hafnia", "design": {"dopant": "V", "codopant": "Ti", "share": 25}, "added_cations_1e14_per_cm2": {"Ti": 1.81, "V": 5.44}, "method": "Learned potentials made this structure. NEP89 quenched the two films, and PET-MAD relaxed them, and then, with every mass set to 25 u, melted the middle of the stack at 5000 K, held it at 3200 K for 4.5 ps, cooled it to 1400 K in 9 ps and then to 100 K, and relaxed it. r²SCAN at 500 eV (PAW, Γ point, dipole correction) then relaxed it for up to 12 steps, towards 0.12 eV/Å. Atoms tagged 0 stayed where the potentials put them, and those tagged 2 moved as one body. The undoped stacks' and crystalline oxides' values were calculated beforehand in the DFT code, with the same PAW files. A threshold shift is the vacuum step of a blank, which is the same stack with a layer of HfO₂, less this stack's.", "check_against_measurements": "This method missed its check: for six elements, differences between mean shifts were 0.32 V off, where 0.25 was allowed and predicting no change gives 0.44. That supports a large change's direction, and not its size. The other quantities are unchecked. Measured with Ti alone, in other stacks: about +0.25 V for 1 nm of its oxide (Maeng et al., Applied Physics Letters 96, 082905, 2010). No measured shift was compared for V.", "limits": "There is no silicon channel, gate metal or fixed charge, and the layer was put at the interface by hand. The potentials have no explicit long-range electrostatics. PET-MAD's energies favour large dipoles more than r²SCAN's do, so it probably exaggerates differences between layers. The slab's free faces can set its gap. The melt's height is fixed by an assumed volume for each oxide, which the added thickness mostly repeats.", "note": "This is one small glass. Its step scatters from glass to glass by 0.6 to 1.2 V, depending on the layer, so only the mean of many is a prediction. A state's shares are as the DFT code divides it among the atoms, and another division would give other shares.", "zero_of_the_shifts": "The blank only adds HfO₂ to HfO₂, which should shift nothing, yet its vacuum step lies 0.26 ± 0.05 V from that of the stack with no layer, for an unknown cause. So the zero of these shifts is unsure by about that much, and those from the blank were mostly more negative than the measured ones. This layer's mean shift is negative from the blank and positive from the stack with no layer, so the calculation doesn't show which way it moves a threshold.", "threshold_shift_of_all_cells_V": {"mean": -0.222, "standard_error": 0.061, "cells": 125, "mean_from_the_stack_with_no_layer": 0.061}, "r2SCAN": {"vacuum_step_hafnia_less_silica_eV": -1.379, "slab_gap_eV": 2.136, "highest_filled_state_shares": {"O": 0.95, "Si": 0.0, "Hf": 0.04, "Ti": 0.0, "V": 0.0}, "lowest_empty_state_shares": {"O": 0.24, "Si": 0.0, "Hf": 0.0, "Ti": 0.03, "V": 0.73}, "threshold_shift_V": 0.103, "largest_force_left_eV_per_angstrom": 0.117, "dopants": {"Ti": {"effective_coordination_number": 4.78, "oxygen_bond_angstrom": 1.896, "share_of_its_oxygens_on_Si": 0.18, "share_of_its_oxygens_on_Hf": 0.55}, "V": {"effective_coordination_number": 3.94, "oxygen_bond_angstrom": 1.72, "share_of_its_oxygens_on_Si": 0.15, "share_of_its_oxygens_on_Hf": 0.4}}, "Si_O_Si_bridges": 45, "oxygens_on_one_Si": 6, "O_O_bonds": 0}, "structure_from_the_learned_potentials": {"cell_angstrom": [10.5, 10.5, 30.0], "elements": "O O O O O O Si O Si Si Si O O O O O Si Si Si O O O O O O Si Si Si O O O Si O O O O Si O O O O Si O O O O Si Si O O Si Si O O Si O O O O O Si Si Si Si O O O Si O O O Si O O Hf O O Hf Hf Hf O O O Hf O O O O Hf O O O Hf O O Hf O O O O Hf O Hf O O Hf O O O O O O Hf Hf Hf O Hf Hf O O O Hf Hf O Hf O O O Hf O Hf O O O O O O O O Hf Hf O O Hf Ti O V O O V O O O V O O V O O V V O Ti O O O O O O O O", "tags": "010001100100101110101101100111011110100001101111011100001100000110101010222211121121122122122121222111221222211122111111122211121211212121222211111111111111111111111111111", "positions_angstrom": [[2.609, 7.785, 8.34], [6.645, 4.948, 11.561], [5.663, 5.964, 8.557], [4.306, 8.141, 6.392], [8.296, 1.01, 6.229], [6.643, 7.558, 11.971], [9.027, 2.484, 11.082], [8.242, 5.737, 7.552], [5.286, 4.387, 8.491], [8.858, 4.624, 13.35], [10.488, 8.053, 6.506], [6.395, 3.799, 7.482], [3.07, 3.007, 11.274], [2.153, 3.563, 5.772], [5.33, 3.646, 9.88], [1.059, 9.764, 9.671], [2.338, 4.382, 11.607], [8.825, 5.439, 6.066], [1.281, 8.216, 9.176], [3.838, 4.085, 7.829], [4.585, 1.126, 10.208], [3.184, 5.755, 11.722], [0.274, 1.742, 6.062], [7.443, 2.409, 10.838], [5.488, 9.58, 12.954], [6.728, 1.001, 6.559], [0.624, 3.317, 6.306], [4.454, 0.005, 13.788], [7.812, 6.706, 9.86], [9.728, 1.009, 10.895], [6.477, 1.127, 8.187], [5.646, 0.251, 9.352], [1.676, 4.107, 13.081], [6.342, 9.755, 10.473], [5.379, 2.667, 12.267], [6.797, 8.0, 7.576], [0.631, 3.411, 9.413], [1.538, 8.068, 5.988], [9.853, 0.628, 8.256], [2.889, 5.972, 6.317], [6.051, 10.086, 6.135], [2.809, 7.346, 11.582], [1.25, 1.906, 9.579], [4.785, 4.361, 5.412], [3.568, 0.83, 12.679], [1.334, 4.524, 10.346], [4.133, 1.863, 11.587], [0.223, 0.645, 9.622], [9.567, 6.902, 5.768], [9.583, 3.398, 9.871], [5.639, 8.763, 11.583], [7.49, 6.32, 11.405], [9.976, 4.324, 5.736], [4.895, 9.647, 8.457], [7.15, 6.618, 8.369], [6.222, 2.207, 5.575], [2.198, 7.954, 12.948], [1.553, 7.424, 10.548], [7.487, 4.775, 5.303], [0.604, 3.731, 7.86], [3.409, 4.463, 6.295], [5.507, 8.925, 7.138], [6.265, 3.812, 5.861], [6.26, 3.451, 11.176], [4.174, 8.147, 11.148], [0.049, 7.833, 8.158], [0.387, 2.315, 20.605], [2.859, 7.511, 6.757], [8.742, 5.953, 12.377], [9.984, 9.557, 6.157], [9.295, 3.321, 12.454], [9.77, 0.587, 6.649], [8.862, 3.611, 22.683], [1.869, 8.862, 22.69], [7.112, 10.275, 23.168], [3.612, 1.216, 24.697], [0.166, 4.774, 21.075], [3.794, 0.597, 19.264], [3.6, 5.998, 19.522], [5.364, 2.363, 24.271], [6.149, 6.475, 15.416], [1.911, 4.588, 19.192], [3.618, 8.907, 24.648], [0.035, 0.776, 19.303], [3.622, 7.478, 20.912], [1.865, 6.14, 22.88], [7.115, 6.466, 24.692], [1.978, 7.166, 19.034], [7.114, 5.025, 23.167], [1.865, 3.612, 22.686], [7.014, 4.758, 20.927], [5.367, 3.609, 22.684], [3.613, 10.275, 23.172], [7.115, 9.993, 21.03], [8.864, 8.86, 22.686], [6.909, 5.817, 19.022], [0.115, 6.466, 24.695], [5.362, 0.888, 22.883], [7.114, 1.217, 24.693], [10.309, 6.285, 17.326], [0.301, 5.894, 19.318], [2.472, 2.67, 15.335], [8.863, 2.363, 24.268], [3.615, 3.658, 24.642], [7.056, 1.169, 17.269], [1.866, 7.611, 24.272], [1.864, 0.89, 22.882], [0.113, 1.218, 24.695], [3.616, 6.464, 24.693], [8.918, 2.048, 19.096], [5.18, 4.64, 19.066], [3.606, 4.718, 21.113], [0.114, 10.277, 23.171], [3.614, 5.025, 23.167], [8.812, 8.752, 20.609], [7.604, 7.354, 17.66], [5.344, 3.339, 20.575], [7.122, 0.521, 15.497], [5.343, 1.886, 19.197], [5.222, 7.103, 19.004], [9.271, 0.046, 15.958], [5.365, 7.612, 24.268], [1.864, 2.363, 24.27], [0.113, 8.908, 24.646], [5.441, 8.53, 20.517], [5.429, 9.884, 19.055], [3.231, 2.26, 20.433], [8.864, 0.887, 22.88], [1.874, 8.653, 20.528], [5.362, 8.86, 22.684], [7.152, 0.871, 19.231], [0.108, 10.038, 21.05], [5.365, 6.137, 22.878], [8.905, 5.052, 19.236], [7.112, 8.908, 24.643], [1.012, 7.668, 15.384], [7.114, 3.659, 24.645], [10.453, 7.534, 20.447], [0.111, 3.659, 24.642], [0.114, 5.027, 23.168], [8.865, 7.612, 24.272], [8.865, 6.139, 22.881], [3.652, 9.973, 21.007], [8.852, 3.478, 20.541], [1.864, 3.445, 20.706], [7.166, 4.743, 17.193], [7.403, 7.512, 16.02], [6.896, 9.067, 15.607], [5.094, 3.931, 15.682], [0.033, 6.333, 15.695], [1.85, 10.137, 19.15], [1.034, 1.814, 17.797], [0.013, 2.411, 14.885], [9.893, 0.714, 14.588], [0.281, 10.057, 13.581], [3.394, 9.606, 14.598], [2.082, 1.361, 16.535], [1.417, 4.98, 15.818], [7.151, 2.287, 20.79], [6.472, 4.701, 15.644], [1.219, 3.697, 14.706], [8.904, 7.044, 15.26], [1.695, 9.062, 14.299], [8.906, 9.997, 19.044], [8.386, 1.057, 13.894], [10.071, 4.961, 14.388], [7.294, 7.456, 20.39], [5.34, 0.912, 14.752], [7.548, 4.252, 14.235], [3.502, 0.842, 17.242], [1.354, 0.076, 15.75]]}, "structure_after_r2SCAN": {"cell_angstrom": [10.5, 10.5, 30.0], "elements": "O O O O O O Si O Si Si Si O O O O O Si Si Si O O O O O O Si Si Si O O O Si O O O O Si O O O O Si O O O O Si Si O O Si Si O O Si O O O O O Si Si Si Si O O O Si O O O Si O O Hf O O Hf Hf Hf O O O Hf O O O O Hf O O O Hf O O Hf O O O O Hf O Hf O O Hf O O O O O O Hf Hf Hf O Hf Hf O O O Hf Hf O Hf O O O Hf O Hf O O O O O O O O Hf Hf O O Hf Ti O V O O V O O O V O O V O O V V O Ti O O O O O O O O", "tags": "010001100100101110101101100111011110100001101111011100001100000110101010222211121121122122122121222111221222211122111111122211121211212121222211111111111111111111111111111", "positions_angstrom": [[2.609, 7.785, 8.34], [6.708, 4.954, 11.589], [5.663, 5.964, 8.557], [4.306, 8.141, 6.392], [8.296, 1.01, 6.229], [6.725, 7.557, 11.985], [9.064, 2.479, 11.107], [8.242, 5.737, 7.552], [5.286, 4.387, 8.491], [9.016, 4.65, 13.338], [10.488, 8.053, 6.506], [6.395, 3.799, 7.482], [3.113, 2.967, 11.214], [2.153, 3.563, 5.772], [5.389, 3.649, 9.881], [1.055, 9.756, 9.67], [2.41, 4.358, 11.557], [8.825, 5.439, 6.066], [1.286, 8.215, 9.178], [3.838, 4.085, 7.829], [4.665, 1.08, 10.278], [3.256, 5.735, 11.638], [0.274, 1.742, 6.062], [7.474, 2.407, 10.917], [5.593, 9.627, 12.882], [6.728, 1.001, 6.559], [0.624, 3.317, 6.306], [4.605, 0.003, 13.81], [7.831, 6.693, 9.85], [9.751, 1.0, 10.907], [6.477, 1.127, 8.187], [5.684, 0.226, 9.352], [1.828, 4.087, 13.066], [6.43, 9.707, 10.411], [5.391, 2.724, 12.294], [6.797, 8.0, 7.576], [0.631, 3.397, 9.408], [1.538, 8.068, 5.988], [9.853, 0.628, 8.256], [2.889, 5.972, 6.317], [6.051, 10.086, 6.135], [2.893, 7.334, 11.541], [1.252, 1.895, 9.564], [4.785, 4.361, 5.412], [3.651, 0.857, 12.771], [1.346, 4.499, 10.348], [4.186, 1.858, 11.628], [0.223, 0.637, 9.62], [9.567, 6.902, 5.768], [9.584, 3.376, 9.865], [5.724, 8.75, 11.551], [7.56, 6.317, 11.408], [9.976, 4.324, 5.736], [4.895, 9.647, 8.457], [7.15, 6.618, 8.369], [6.222, 2.207, 5.575], [2.329, 7.942, 12.926], [1.596, 7.431, 10.552], [7.487, 4.775, 5.303], [0.604, 3.731, 7.86], [3.409, 4.463, 6.295], [5.507, 8.925, 7.138], [6.265, 3.812, 5.861], [6.296, 3.47, 11.198], [4.261, 8.128, 11.113], [0.049, 7.833, 8.158], [0.57, 2.326, 20.627], [2.859, 7.511, 6.757], [8.844, 5.955, 12.343], [9.984, 9.557, 6.157], [9.413, 3.332, 12.451], [9.77, 0.587, 6.649], [9.033, 3.604, 22.734], [2.04, 8.855, 22.741], [7.284, 10.269, 23.22], [3.784, 1.209, 24.748], [0.345, 4.788, 21.115], [3.962, 0.607, 19.314], [3.777, 6.025, 19.574], [5.535, 2.356, 24.322], [6.302, 6.491, 15.46], [2.079, 4.601, 19.235], [3.789, 8.9, 24.7], [0.203, 0.783, 19.345], [3.794, 7.49, 20.961], [2.037, 6.133, 22.932], [7.286, 6.46, 24.744], [2.148, 7.184, 19.091], [7.285, 5.018, 23.218], [2.036, 3.605, 22.737], [7.187, 4.771, 20.974], [5.538, 3.602, 22.736], [3.785, 10.268, 23.223], [7.282, 10.001, 21.075], [9.035, 8.853, 22.738], [7.086, 5.83, 19.067], [0.287, 6.459, 24.746], [5.534, 0.881, 22.934], [7.286, 1.21, 24.744], [10.5, 6.244, 17.338], [0.47, 5.901, 19.348], [2.64, 2.677, 15.355], [9.034, 2.356, 24.319], [3.787, 3.651, 24.694], [7.235, 1.143, 17.306], [2.038, 7.604, 24.324], [2.036, 0.883, 22.933], [0.285, 1.211, 24.746], [3.787, 6.458, 24.744], [9.09, 2.062, 19.148], [5.365, 4.655, 19.116], [3.777, 4.728, 21.156], [0.286, 10.27, 23.222], [3.786, 5.018, 23.218], [8.986, 8.765, 20.66], [7.787, 7.358, 17.681], [5.51, 3.354, 20.621], [7.312, 0.534, 15.522], [5.511, 1.9, 19.245], [5.403, 7.124, 19.058], [9.46, 0.062, 15.979], [5.536, 7.605, 24.32], [2.036, 2.356, 24.322], [0.285, 8.901, 24.697], [5.618, 8.546, 20.565], [5.588, 9.891, 19.101], [3.391, 2.268, 20.47], [9.036, 0.88, 22.932], [2.037, 8.663, 20.573], [5.534, 8.853, 22.735], [7.323, 0.886, 19.278], [0.276, 10.045, 21.093], [5.536, 6.13, 22.929], [9.076, 5.053, 19.278], [7.283, 8.902, 24.694], [1.202, 7.669, 15.417], [7.286, 3.653, 24.696], [10.61, 7.544, 20.464], [0.283, 3.652, 24.693], [0.285, 5.02, 23.219], [9.036, 7.605, 24.323], [9.036, 6.132, 22.932], [3.824, 9.982, 21.051], [9.026, 3.488, 20.588], [2.038, 3.468, 20.76], [7.327, 4.746, 17.218], [7.58, 7.516, 16.042], [7.103, 9.077, 15.605], [5.3, 3.909, 15.656], [0.212, 6.328, 15.7], [2.022, 10.148, 19.204], [1.154, 1.788, 17.776], [0.18, 2.415, 14.854], [10.083, 0.701, 14.588], [0.444, 10.031, 13.582], [3.59, 9.544, 14.617], [2.248, 1.364, 16.545], [1.581, 4.989, 15.796], [7.322, 2.306, 20.833], [6.655, 4.72, 15.66], [1.385, 3.693, 14.695], [9.083, 7.044, 15.287], [1.874, 9.04, 14.302], [9.082, 10.009, 19.092], [8.566, 1.057, 13.904], [10.256, 4.996, 14.346], [7.479, 7.468, 20.418], [5.522, 0.881, 14.774], [7.729, 4.293, 14.258], [3.65, 0.847, 17.286], [1.549, 0.103, 15.694]]}, "run_times": ["melt and quench of 2 cells with the learned potential PET-MAD, 64 runs (171 atoms): 2,806 to 5,474 s each on 4 vCPUs (AMD EPYC, Intel Xeon).", "r²SCAN relaxation, 127 runs (171 atoms): 115 to 875 s each on 16 vCPUs (AMD EPYC, Intel Xeon).", "HSE06 single point, 4 runs (171 atoms): 516 to 1,240 s each on 16 vCPUs (AMD EPYC, Intel Xeon)."]}